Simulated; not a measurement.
{"material": "amorphous Al₀.₅Ca₀.₅O₀.₇₆N₀.₃₃ on 4H-SiC", "family": "amorphous insulators on GaN and silicon carbide", "design": {"channel": "4H-SiC", "host": "Al", "guest": "Ca", "share": 0.5, "nitrogen": 0.3}, "what": "one periodic stack of amorphous Al₀.₅Ca₀.₅O₀.₇₆N₀.₃₃ and 4H-SiC(0001), with two interfaces", "formula": "Al28Ca28C120H24N22O49Si120", "method": "Quenched from the melt with the learned potential PET-MAD, and partly relaxed in r²SCAN with the channel's inner planes held. The barriers use this stack's line-up, HSE06 edges for the channel, and dielectric-dependent PBE0 edges for the vibrating glass. The channel is two mirrored halves, whose backs are capped with hydrogen and face each other across a gap.", "check_against_measurements": {"summary": "Barriers for holes were compared with 18 photoemission values from three groups, mostly of simple oxides on GaN. A change of insulator within one group's values was 0.63 eV off, against 1.03 eV for predicting no change, but among the metal oxides alone it was hardly better than predicting no change. Barriers for electrons failed the same check (1.6 eV off, no better than no change), and oxynitrides, the interface's own dipole and the other properties are unchecked.", "properties": {"barrier for holes": {"bar": "missed, with an error in a change of 0.63 eV, where 0.5 was allowed and predicting no change gives 1.03", "least_change_taken_as_resolved": "0.65 eV"}}, "failed": {"barrier for electrons": "an error in a change of 1.63 eV, against a bar of 0.50 and 1.60 for predicting no change"}}, "known_limit": "Against 12 measured cases on GaN and SiC, ten of this method's conduction edges were within about 0.8 eV, as often high as low. MgO's was about 3 eV too low, and that of an oxide of Al and Ti 1.5 eV too high. So a change in the barrier for electrons between insulators was no better than predicting none.", "caveats": ["By our own rule, a cell is partly crystallised if its cations' strongest Bragg peak is over half a perfect crystal's. Glassy ones have 0.15 to 0.4 of it, and some lie between.", "The hybrid's gaps of these glasses can miss those of real films by about 2 eV either way. Silica's is 9.9 eV against a measured 8.9 (Afanas'ev and Stesmans, 2000), and MgO's barriers on GaN are 2.3 eV for holes and 0.1 for electrons, against a measured 1.2 and 2.8 (Supardan and colleagues, 2019)."], "against_photoemission": "This very pair wasn't compared. In the check's Al₂O₃ on 4H-SiC, the insulator's conduction edge over the channel's valence edge is 0.82 eV below one group's measured value, and the barrier for holes is 0.71 eV above one group's measured value. In the check's Al₂Hf₂O₇ on 4H-SiC, the insulator's conduction edge over the channel's valence edge is 0.24 eV below one group's measured value, and the barrier for holes is 1.01 eV above one group's measured value. Nitrogen moves the valence edge, and this design may miss by another amount.", "quench_ps": 13.8, "partly_crystallised": false, "strongest_bragg_peak_of_the_cations": 0.161, "barriers_ev": {"electrons": -0.829, "holes": 2.036}, "r2scan_gap_at_one_k_point_ev": 0.328, "largest_force_left_ev_angstrom": 0.051, "structure_from_learned_potential": {"lattice_angstrom": [[9.228, 5.328, 0.0], [-9.228, 5.328, 0.0], [0.0, 0.0, 48.472]], "sites_fractional": [["Si", 0.0037, 0.5059, 0.5658], ["Si", 0.1705, 0.836, 0.5647], ["Si", 0.0076, 0.0009, 0.5668], ["Si", 0.1664, 0.3303, 0.5631], ["Si", 0.3376, 0.6712, 0.5668], ["Si", 0.3394, 0.1692, 0.5646], ["Si", 0.4988, 0.4962, 0.5662], ["Si", 0.6719, 0.8357, 0.5679], ["Si", 0.5039, 0.0013, 0.566], ["Si", 0.6705, 0.3361, 0.5643], ["Si", 0.8346, 0.6671, 0.5656], ["Si", 0.8353, 0.1681, 0.5664], ["C", 0.17, 0.6693, 0.5527], ["C", 0.3365, 0.0007, 0.5525], ["C", 0.1702, 0.1646, 0.5516], ["C", 0.3352, 0.5014, 0.5529], ["C", 0.5047, 0.8353, 0.5529], ["C", 0.5034, 0.3352, 0.5516], ["C", 0.6668, 0.6655, 0.554], ["C", 0.8401, 0.0027, 0.5537], ["C", 0.6702, 0.1685, 0.5522], ["C", 0.8368, 0.5028, 0.5524], ["C", 0.0015, 0.8331, 0.5526], ["C", 0.0001, 0.3364, 0.5531], ["Si", 0.1674, 0.6672, 0.5136], ["Si", 0.3339, 0.9999, 0.5134], ["Si", 0.1669, 0.1655, 0.5131], ["Si", 0.3343, 0.5009, 0.5137], ["Si", 0.501, 0.8338, 0.5141], ["Si", 0.5002, 0.3338, 0.5131], ["Si", 0.6663, 0.6665, 0.5142], ["Si", 0.8345, 0.0004, 0.5143], ["Si", 0.6672, 0.1664, 0.5135], ["Si", 0.834, 0.5006, 0.5134], ["Si", 0.9999, 0.8334, 0.5135], ["Si", 0.9992, 0.3337, 0.5136], ["C", 0.1667, 0.5, 0.5005], ["C", 0.3333, 0.8333, 0.5005], ["C", 0.1667, 1.0, 0.5005], ["C", 0.3333, 0.3333, 0.5005], ["C", 0.5, 0.6667, 0.5005], ["C", 0.5, 0.1667, 0.5005], ["C", 0.6667, 0.5, 0.5005], ["C", 0.8333, 0.8333, 0.5005], ["C", 0.6667, 1.0, 0.5005], ["C", 0.8333, 0.3333, 0.5005], ["C", 0.0, 0.6667, 0.5005], ["C", 0.0, 0.1667, 0.5005], ["Si", 0.1667, 0.5, 0.4615], ["Si", 0.3333, 0.8333, 0.4615], ["Si", 0.1667, 1.0, 0.4615], ["Si", 0.3333, 0.3333, 0.4615], ["Si", 0.5, 0.6667, 0.4615], ["Si", 0.5, 0.1667, 0.4615], ["Si", 0.6667, 0.5, 0.4615], ["Si", 0.8333, 0.8333, 0.4615], ["Si", 0.6667, 1.0, 0.4615], ["Si", 0.8333, 0.3333, 0.4615], ["Si", 0.0, 0.6667, 0.4615], ["Si", 0.0, 0.1667, 0.4615], ["C", 0.1667, 0.6667, 0.4485], ["C", 0.3333, 0.0, 0.4485], ["C", 0.1667, 0.1667, 0.4485], ["C", 0.3333, 0.5, 0.4485], ["C", 0.5, 0.8333, 0.4485], ["C", 0.5, 0.3333, 0.4485], ["C", 0.6667, 0.6667, 0.4485], ["C", 0.8333, 0.0, 0.4485], ["C", 0.6667, 0.1667, 0.4485], ["C", 0.8333, 0.5, 0.4485], ["C", 0.0, 0.8333, 0.4485], ["C", 0.0, 0.3333, 0.4485], ["Si", 0.1667, 0.6667, 0.4095], ["Si", 0.3333, 0.0, 0.4095], ["Si", 0.1667, 0.1667, 0.4095], ["Si", 0.3333, 0.5, 0.4095], ["Si", 0.5, 0.8333, 0.4095], ["Si", 0.5, 0.3333, 0.4095], ["Si", 0.6667, 0.6667, 0.4095], ["Si", 0.8333, 0.0, 0.4095], ["Si", 0.6667, 0.1667, 0.4095], ["Si", 0.8333, 0.5, 0.4095], ["Si", 0.0, 0.8333, 0.4095], ["Si", 0.0, 0.3333, 0.4095], ["C", 1.0, 0.5, 0.3967], ["C", 0.1667, 0.8333, 0.3967], ["C", 0.0, 0.0, 0.3967], ["C", 0.1667, 0.3333, 0.3967], ["C", 0.3333, 0.6667, 0.3967], ["C", 0.3333, 0.1667, 0.3967], ["C", 0.5, 0.5, 0.3967], ["C", 0.6667, 0.8333, 0.3967], ["C", 0.5, 1.0, 0.3967], ["C", 0.6667, 0.3333, 0.3967], ["C", 0.8333, 0.6667, 0.3967], ["C", 0.8333, 0.1667, 0.3967], ["Si", 1.0, 0.5, 0.3576], ["Si", 0.1667, 0.8333, 0.3576], ["Si", 0.0, 0.0, 0.3576], ["Si", 0.1667, 0.3333, 0.3576], ["Si", 0.3333, 0.6667, 0.3576], ["Si", 0.3333, 0.1667, 0.3576], ["Si", 0.5, 0.5, 0.3576], ["Si", 0.6667, 0.8333, 0.3576], ["Si", 0.5, 1.0, 0.3576], ["Si", 0.6667, 0.3333, 0.3576], ["Si", 0.8333, 0.6667, 0.3576], ["Si", 0.8333, 0.1667, 0.3576], ["C", 0.1667, 0.6667, 0.3446], ["C", 0.3333, 0.0, 0.3446], ["C", 0.1667, 0.1667, 0.3446], ["C", 0.3333, 0.5, 0.3446], ["C", 0.5, 0.8333, 0.3446], ["C", 0.5, 0.3333, 0.3446], ["C", 0.6667, 0.6667, 0.3446], ["C", 0.8333, 0.0, 0.3446], ["C", 0.6667, 0.1667, 0.3446], ["C", 0.8333, 0.5, 0.3446], ["C", 0.0, 0.8333, 0.3446], ["C", 0.0, 0.3333, 0.3446], ["H", 0.1667, 0.6667, 0.3225], ["H", 0.3333, 0.0, 0.3225], ["H", 0.1667, 0.1667, 0.3225], ["H", 0.3333, 0.5, 0.3225], ["H", 0.5, 0.8333, 0.3225], ["H", 0.5, 0.3333, 0.3225], ["H", 0.6667, 0.6667, 0.3225], ["H", 0.8333, 0.0, 0.3225], ["H", 0.6667, 0.1667, 0.3225], ["H", 0.8333, 0.5, 0.3225], ["H", 0.0, 0.8333, 0.3225], ["H", 0.0, 0.3333, 0.3225], ["Si", 0.9981, 0.5019, 0.0013], ["Si", 0.1661, 0.8352, 0.9962], ["Si", 0.9965, 0.0009, 0.9984], ["Si", 0.1667, 0.3335, 0.999], ["Si", 0.3287, 0.6613, 0.9992], ["Si", 0.3308, 0.1665, 0.9998], ["Si", 0.4962, 0.4985, 0.9995], ["Si", 0.6601, 0.8369, 0.9962], ["Si", 0.4997, 0.0062, 0.0002], ["Si", 0.6642, 0.3349, 0.0014], ["Si", 0.8313, 0.671, 0.999], ["Si", 0.8346, 0.1674, 0.9991], ["C", 0.1651, 0.6689, 0.0122], ["C", 0.3304, 0.0003, 0.0127], ["C", 0.1643, 0.1663, 0.0128], ["C", 0.3318, 0.4988, 0.0134], ["C", 0.4956, 0.8339, 0.0119], ["C", 0.4973, 0.3324, 0.0131], ["C", 0.6639, 0.6696, 0.0114], ["C", 0.8297, 0.9997, 0.0121], ["C", 0.6695, 0.1703, 0.0131], ["C", 0.8309, 0.5034, 0.0134], ["C", 0.9992, 0.8342, 0.0116], ["C", 0.9992, 0.3342, 0.0125], ["Si", 0.1669, 0.668, 0.0514], ["Si", 0.332, 0.9994, 0.0515], ["Si", 0.1661, 0.1664, 0.0515], ["Si", 0.3331, 0.4998, 0.0518], ["Si", 0.4995, 0.8331, 0.0511], ["Si", 0.499, 0.3329, 0.052], ["Si", 0.6665, 0.6681, 0.051], ["Si", 0.8325, 0.9995, 0.0511], ["Si", 0.6675, 0.1671, 0.0519], ["Si", 0.833, 0.5011, 0.0521], ["Si", 0.0002, 0.8336, 0.051], ["Si", 1.0, 0.333, 0.0517], ["C", 0.1667, 0.5, 0.0648], ["C", 0.3333, 0.8333, 0.0648], ["C", 0.1667, 1.0, 0.0648], ["C", 0.3333, 0.3333, 0.0648], ["C", 0.5, 0.6667, 0.0648], ["C", 0.5, 0.1667, 0.0648], ["C", 0.6667, 0.5, 0.0648], ["C", 0.8333, 0.8333, 0.0648], ["C", 0.6667, 1.0, 0.0648], ["C", 0.8333, 0.3333, 0.0648], ["C", 0.0, 0.6667, 0.0648], ["C", 0.0, 0.1667, 0.0648], ["Si", 0.1667, 0.5, 0.1039], ["Si", 0.3333, 0.8333, 0.1039], ["Si", 0.1667, 1.0, 0.1039], ["Si", 0.3333, 0.3333, 0.1039], ["Si", 0.5, 0.6667, 0.1039], ["Si", 0.5, 0.1667, 0.1039], ["Si", 0.6667, 0.5, 0.1039], ["Si", 0.8333, 0.8333, 0.1039], ["Si", 0.6667, 1.0, 0.1039], ["Si", 0.8333, 0.3333, 0.1039], ["Si", 0.0, 0.6667, 0.1039], ["Si", 0.0, 0.1667, 0.1039], ["C", 0.1667, 0.6667, 0.1169], ["C", 0.3333, 0.0, 0.1169], ["C", 0.1667, 0.1667, 0.1169], ["C", 0.3333, 0.5, 0.1169], ["C", 0.5, 0.8333, 0.1169], ["C", 0.5, 0.3333, 0.1169], ["C", 0.6667, 0.6667, 0.1169], ["C", 0.8333, 0.0, 0.1169], ["C", 0.6667, 0.1667, 0.1169], ["C", 0.8333, 0.5, 0.1169], ["C", 0.0, 0.8333, 0.1169], ["C", 0.0, 0.3333, 0.1169], ["Si", 0.1667, 0.6667, 0.1558], ["Si", 0.3333, 0.0, 0.1558], ["Si", 0.1667, 0.1667, 0.1558], ["Si", 0.3333, 0.5, 0.1558], ["Si", 0.5, 0.8333, 0.1558], ["Si", 0.5, 0.3333, 0.1558], ["Si", 0.6667, 0.6667, 0.1558], ["Si", 0.8333, 0.0, 0.1558], ["Si", 0.6667, 0.1667, 0.1558], ["Si", 0.8333, 0.5, 0.1558], ["Si", 0.0, 0.8333, 0.1558], ["Si", 0.0, 0.3333, 0.1558], ["C", 1.0, 0.5, 0.1687], ["C", 0.1667, 0.8333, 0.1687], ["C", 0.0, 0.0, 0.1687], ["C", 0.1667, 0.3333, 0.1687], ["C", 0.3333, 0.6667, 0.1687], ["C", 0.3333, 0.1667, 0.1687], ["C", 0.5, 0.5, 0.1687], ["C", 0.6667, 0.8333, 0.1687], ["C", 0.5, 1.0, 0.1687], ["C", 0.6667, 0.3333, 0.1687], ["C", 0.8333, 0.6667, 0.1687], ["C", 0.8333, 0.1667, 0.1687], ["Si", 1.0, 0.5, 0.2078], ["Si", 0.1667, 0.8333, 0.2078], ["Si", 0.0, 0.0, 0.2078], ["Si", 0.1667, 0.3333, 0.2078], ["Si", 0.3333, 0.6667, 0.2078], ["Si", 0.3333, 0.1667, 0.2078], ["Si", 0.5, 0.5, 0.2078], ["Si", 0.6667, 0.8333, 0.2078], ["Si", 0.5, 1.0, 0.2078], ["Si", 0.6667, 0.3333, 0.2078], ["Si", 0.8333, 0.6667, 0.2078], ["Si", 0.8333, 0.1667, 0.2078], ["C", 0.1667, 0.6667, 0.2208], ["C", 0.3333, 0.0, 0.2208], ["C", 0.1667, 0.1667, 0.2208], ["C", 0.3333, 0.5, 0.2208], ["C", 0.5, 0.8333, 0.2208], ["C", 0.5, 0.3333, 0.2208], ["C", 0.6667, 0.6667, 0.2208], ["C", 0.8333, 0.0, 0.2208], ["C", 0.6667, 0.1667, 0.2208], ["C", 0.8333, 0.5, 0.2208], ["C", 0.0, 0.8333, 0.2208], ["C", 0.0, 0.3333, 0.2208], ["H", 0.1667, 0.6667, 0.2429], ["H", 0.3333, 0.0, 0.2429], ["H", 0.1667, 0.1667, 0.2429], ["H", 0.3333, 0.5, 0.2429], ["H", 0.5, 0.8333, 0.2429], ["H", 0.5, 0.3333, 0.2429], ["H", 0.6667, 0.6667, 0.2429], ["H", 0.8333, 0.0, 0.2429], ["H", 0.6667, 0.1667, 0.2429], ["H", 0.8333, 0.5, 0.2429], ["H", 0.0, 0.8333, 0.2429], ["H", 0.0, 0.3333, 0.2429], ["O", 0.1558, 0.3069, 0.5959], ["O", 0.2048, 0.1695, 0.6421], ["N", 0.7772, 0.6537, 0.7168], ["O", 0.9399, 0.1515, 0.6628], ["N", 0.5202, 0.7746, 0.8808], ["Al", 0.1336, 0.8611, 0.6728], ["O", 0.2776, 0.441, 0.6375], ["O", 0.2714, 0.9744, 0.6485], ["O", 0.4808, 0.435, 0.6702], ["O", 0.1045, 0.2977, 0.9072], ["O", 0.674, 0.3477, 0.9671], ["Al", 0.1094, 0.344, 0.8718], ["N", 0.3496, 0.1757, 0.6005], ["Ca", 0.9032, 0.1228, 0.8275], ["Al", 0.1939, 0.1338, 0.8378], ["O", 0.4741, 0.4927, 0.9036], ["Ca", 0.3666, 0.0571, 0.8831], ["Al", 0.127, 0.1107, 0.7741], ["Al", 0.0369, 0.1067, 0.9019], ["O", 0.1652, 0.0516, 0.9139], ["Al", 0.3004, 0.3193, 0.6161], ["Ca", 0.6707, 0.94, 0.7595], ["O", 0.8487, 0.487, 0.9181], ["O", 0.2168, 0.6993, 0.9098], ["O", 0.491, 0.4863, 0.9664], ["O", 0.3154, 0.644, 0.966], ["Ca", 0.3324, 0.9168, 0.7448], ["O", 0.0058, 0.5248, 0.6002], ["Al", 0.0984, 0.7844, 0.849], ["Ca", 0.4283, 0.3123, 0.7662], ["O", 0.7103, 0.4199, 0.8347], ["O", 0.4787, 0.841, 0.7253], ["Ca", 0.0263, 0.353, 0.6279], ["Al", 0.8351, 0.998, 0.9496], ["O", 0.6286, 0.7169, 0.7687], ["Ca", 0.3585, 0.8326, 0.6347], ["Ca", 0.6729, 0.183, 0.9401], ["N", 0.9782, 0.352, 0.8476], ["O", 0.9427, 0.3965, 0.6719], ["Al", 0.6527, 0.5907, 0.7471], ["O", 0.677, 0.4854, 0.7738], ["O", 0.6645, 0.3386, 0.5981], ["N", 0.1851, 0.3216, 0.6925], ["Al", 0.1625, 0.0115, 0.9516], ["Ca", 0.7215, 0.6661, 0.807], ["O", 0.8376, 0.1596, 0.9644], ["O", 0.163, 0.8373, 0.5999], ["O", 0.9444, 0.0256, 0.7581], ["Ca", 0.5127, 0.7795, 0.8288], ["Ca", 0.6747, 0.4894, 0.6342], ["Al", 0.135, 0.5223, 0.8344], ["Al", 0.0963, 0.148, 0.6712], ["Al", 0.6437, 0.9405, 0.8989], ["Al", 0.8279, 0.4961, 0.9535], ["O", 0.05, 0.6298, 0.8281], ["Al", 0.2716, 0.4117, 0.7262], ["N", 0.1722, 0.8499, 0.9606], ["O", 0.0847, 0.1532, 0.8649], ["O", 0.1299, 0.9436, 0.8328], ["Al", 0.9642, 0.2045, 0.7492], ["Ca", 0.384, 0.6531, 0.7657], ["N", 0.2614, 0.0587, 0.7659], ["Al", 0.9921, 0.2893, 0.6923], ["N", 0.2629, 0.5377, 0.8634], ["N", 0.6812, 0.8453, 0.6027], ["O", 0.4828, 0.4743, 0.6007], ["Al", 0.3175, 0.7176, 0.8806], ["O", 0.5735, 0.2421, 0.6487], ["N", 0.5142, 0.0165, 0.6013], ["O", 0.3206, 0.1632, 0.9655], ["N", 0.3817, 0.6709, 0.6737], ["Al", 0.5207, 0.1807, 0.6142], ["Al", 0.6112, 0.5701, 0.6942], ["Al", 0.3099, 0.7115, 0.7047], ["N", 0.6607, 0.8489, 0.9608], ["O", 0.3374, 0.68, 0.5999], ["Al", 0.0065, 0.6789, 0.6159], ["O", 0.751, 0.8815, 0.828], ["Ca", 0.9878, 0.8821, 0.7273], ["O", 0.0308, 0.9929, 0.6008], ["Ca", 0.3846, 0.1953, 0.6751], ["N", 0.8585, 0.1913, 0.7191], ["Ca", 0.3418, 0.9958, 0.8094], ["O", 0.8258, 0.6529, 0.964], ["N", 0.8332, 0.9897, 0.9074], ["O", 0.1691, 0.3375, 0.9659], ["O", 0.0822, 0.991, 0.6858], ["O", 0.8285, 0.1654, 0.6008], ["N", 0.9889, 0.717, 0.6512], ["Ca", 0.8547, 0.8535, 0.6344], ["Ca", 0.7845, 0.7967, 0.8678], ["Ca", 0.6157, 0.8455, 0.687], ["N", 0.9964, 0.0031, 0.9628], ["Ca", 0.3816, 0.8394, 0.9434], ["O", 0.6771, 0.6958, 0.6636], ["Al", 0.1279, 0.3428, 0.7909], ["O", 0.9328, 0.2709, 0.7824], ["N", 0.4734, 0.4813, 0.7276], ["Al", 0.5365, 0.3877, 0.842], ["Ca", 0.8469, 0.4227, 0.8006], ["O", 0.2166, 0.5234, 0.8019], ["N", 0.1879, 0.7958, 0.7036], ["Ca", 0.3287, 0.3345, 0.9368], ["O", 0.8449, 0.665, 0.6002], ["Al", 0.3279, 0.4773, 0.6716], ["Al", 0.6713, 0.0027, 0.6147], ["Ca", 0.6282, 0.6493, 0.9383], ["Ca", 0.9484, 0.5818, 0.6945], ["N", 0.1733, 0.2988, 0.756], ["Al", 0.1961, 0.0214, 0.6187], ["O", 0.9612, 0.731, 0.8738], ["O", 0.5094, 0.0315, 0.9673], ["Ca", 0.8637, 0.4737, 0.8706], ["O", 0.2861, 0.8372, 0.8582], ["N", 0.5517, 0.566, 0.8429], ["O", 0.6241, 0.9739, 0.6501], ["O", 0.2381, 0.5618, 0.7283], ["N", 0.3902, 0.2017, 0.8436], ["O", 0.5546, 0.0386, 0.904], ["Al", 0.4524, 0.5702, 0.874], ["Ca", 0.7237, 0.1831, 0.673], ["Ca", 0.0343, 0.7383, 0.9205], ["Ca", 0.133, 0.4816, 0.9387], ["Ca", 0.4933, 0.6556, 0.6281], ["O", 0.9812, 0.4993, 0.9673], ["O", 0.4564, 0.8794, 0.7868], ["N", 0.1318, 0.1925, 0.8082]]}, "structure_after_r2scan": {"lattice_angstrom": [[9.228, 5.328, 0.0], [-9.228, 5.328, 0.0], [0.0, 0.0, 48.472]], "sites_fractional": [["Si", 0.0007, 0.5034, 0.5655], ["Si", 0.1664, 0.833, 0.5646], ["Si", 0.0036, 0.9985, 0.5667], ["Si", 0.1643, 0.3287, 0.5628], ["Si", 0.3339, 0.6687, 0.5667], ["Si", 0.3356, 0.1674, 0.5644], ["Si", 0.496, 0.4946, 0.5661], ["Si", 0.6682, 0.8322, 0.5678], ["Si", 0.4998, 0.9991, 0.5658], ["Si", 0.6684, 0.335, 0.5642], ["Si", 0.8314, 0.6651, 0.5654], ["Si", 0.8317, 0.1655, 0.5666], ["C", 0.1672, 0.6674, 0.5527], ["C", 0.3327, 0.9986, 0.5525], ["C", 0.167, 0.1629, 0.5515], ["C", 0.3327, 0.4999, 0.5529], ["C", 0.5016, 0.8331, 0.553], ["C", 0.5009, 0.3337, 0.5518], ["C", 0.6641, 0.6634, 0.554], ["C", 0.8366, 0.0005, 0.554], ["C", 0.6675, 0.1669, 0.5524], ["C", 0.8343, 0.5011, 0.5523], ["C", 0.9986, 0.8314, 0.5526], ["C", 0.9975, 0.3339, 0.5533], ["Si", 0.167, 0.667, 0.5135], ["Si", 0.3332, 0.9994, 0.5134], ["Si", 0.1664, 0.1651, 0.513], ["Si", 0.334, 0.5007, 0.5136], ["Si", 0.5005, 0.8334, 0.514], ["Si", 0.4999, 0.3336, 0.5131], ["Si", 0.6657, 0.666, 0.514], ["Si", 0.834, 0.0001, 0.5142], ["Si", 0.6669, 0.1662, 0.5135], ["Si", 0.8335, 0.5002, 0.5133], ["Si", 0.9995, 0.8331, 0.5135], ["Si", 0.9986, 0.3333, 0.5136], ["C", 0.1667, 0.5, 0.5005], ["C", 0.3333, 0.8333, 0.5005], ["C", 0.1667, 1.0, 0.5005], ["C", 0.3333, 0.3333, 0.5005], ["C", 0.5, 0.6667, 0.5005], ["C", 0.5, 0.1667, 0.5005], ["C", 0.6667, 0.5, 0.5005], ["C", 0.8333, 0.8333, 0.5005], ["C", 0.6667, 1.0, 0.5005], ["C", 0.8333, 0.3333, 0.5005], ["C", 0.0, 0.6667, 0.5005], ["C", 0.0, 0.1667, 0.5005], ["Si", 0.1667, 0.5, 0.4615], ["Si", 0.3333, 0.8333, 0.4615], ["Si", 0.1667, 1.0, 0.4615], ["Si", 0.3333, 0.3333, 0.4615], ["Si", 0.5, 0.6667, 0.4615], ["Si", 0.5, 0.1667, 0.4615], ["Si", 0.6667, 0.5, 0.4615], ["Si", 0.8333, 0.8333, 0.4615], ["Si", 0.6667, 1.0, 0.4615], ["Si", 0.8333, 0.3333, 0.4615], ["Si", 0.0, 0.6667, 0.4615], ["Si", 0.0, 0.1667, 0.4615], ["C", 0.1667, 0.6667, 0.4485], ["C", 0.3333, 0.0, 0.4485], ["C", 0.1667, 0.1667, 0.4485], ["C", 0.3333, 0.5, 0.4485], ["C", 0.5, 0.8333, 0.4485], ["C", 0.5, 0.3333, 0.4485], ["C", 0.6667, 0.6667, 0.4485], ["C", 0.8333, 0.0, 0.4485], ["C", 0.6667, 0.1667, 0.4485], ["C", 0.8333, 0.5, 0.4485], ["C", 0.0, 0.8333, 0.4485], ["C", 0.0, 0.3333, 0.4485], ["Si", 0.1667, 0.6667, 0.4095], ["Si", 0.3333, 0.0, 0.4095], ["Si", 0.1667, 0.1667, 0.4095], ["Si", 0.3333, 0.5, 0.4095], ["Si", 0.5, 0.8333, 0.4095], ["Si", 0.5, 0.3333, 0.4095], ["Si", 0.6667, 0.6667, 0.4095], ["Si", 0.8333, 0.0, 0.4095], ["Si", 0.6667, 0.1667, 0.4095], ["Si", 0.8333, 0.5, 0.4095], ["Si", 0.0, 0.8333, 0.4095], ["Si", 0.0, 0.3333, 0.4095], ["C", 1.0, 0.5, 0.3967], ["C", 0.1667, 0.8333, 0.3967], ["C", 0.0, 0.0, 0.3967], ["C", 0.1667, 0.3333, 0.3967], ["C", 0.3333, 0.6667, 0.3967], ["C", 0.3333, 0.1667, 0.3967], ["C", 0.5, 0.5, 0.3967], ["C", 0.6667, 0.8333, 0.3967], ["C", 0.5, 1.0, 0.3967], ["C", 0.6667, 0.3333, 0.3967], ["C", 0.8333, 0.6667, 0.3967], ["C", 0.8333, 0.1667, 0.3967], ["Si", 1.0, 0.5, 0.3576], ["Si", 0.1667, 0.8333, 0.3576], ["Si", 0.0, 0.0, 0.3576], ["Si", 0.1667, 0.3333, 0.3576], ["Si", 0.3333, 0.6667, 0.3576], ["Si", 0.3333, 0.1667, 0.3576], ["Si", 0.5, 0.5, 0.3576], ["Si", 0.6667, 0.8333, 0.3576], ["Si", 0.5, 1.0, 0.3576], ["Si", 0.6667, 0.3333, 0.3576], ["Si", 0.8333, 0.6667, 0.3576], ["Si", 0.8333, 0.1667, 0.3576], ["C", 0.1667, 0.6667, 0.3446], ["C", 0.3333, 0.0, 0.3446], ["C", 0.1667, 0.1667, 0.3446], ["C", 0.3333, 0.5, 0.3446], ["C", 0.5, 0.8333, 0.3446], ["C", 0.5, 0.3333, 0.3446], ["C", 0.6667, 0.6667, 0.3446], ["C", 0.8333, 0.0, 0.3446], ["C", 0.6667, 0.1667, 0.3446], ["C", 0.8333, 0.5, 0.3446], ["C", 0.0, 0.8333, 0.3446], ["C", 0.0, 0.3333, 0.3446], ["H", 0.1667, 0.6667, 0.3225], ["H", 0.3333, 0.0, 0.3225], ["H", 0.1667, 0.1667, 0.3225], ["H", 0.3333, 0.5, 0.3225], ["H", 0.5, 0.8333, 0.3225], ["H", 0.5, 0.3333, 0.3225], ["H", 0.6667, 0.6667, 0.3225], ["H", 0.8333, 0.0, 0.3225], ["H", 0.6667, 0.1667, 0.3225], ["H", 0.8333, 0.5, 0.3225], ["H", 0.0, 0.8333, 0.3225], ["H", 0.0, 0.3333, 0.3225], ["Si", 0.9999, 0.5009, 0.0018], ["Si", 0.1689, 0.8342, 0.9971], ["Si", 0.9993, 0.0003, 0.9991], ["Si", 0.1686, 0.3329, 0.9997], ["Si", 0.3293, 0.6595, 0.9999], ["Si", 0.3327, 0.1663, 0.0006], ["Si", 0.4978, 0.4981, 0.0001], ["Si", 0.6612, 0.8359, 0.9965], ["Si", 0.5007, 0.006, 0.0005], ["Si", 0.6651, 0.3336, 0.0016], ["Si", 0.8334, 0.6697, 0.9996], ["Si", 0.8366, 0.1667, 0.9996], ["C", 0.1664, 0.6676, 0.0126], ["C", 0.3322, 0.0002, 0.0131], ["C", 0.1659, 0.1659, 0.0131], ["C", 0.3334, 0.4981, 0.0137], ["C", 0.4965, 0.8332, 0.0117], ["C", 0.499, 0.3323, 0.0132], ["C", 0.6659, 0.6692, 0.0113], ["C", 0.8313, 0.9986, 0.0121], ["C", 0.6708, 0.1695, 0.0131], ["C", 0.8322, 0.5022, 0.0134], ["C", 0.0009, 0.8333, 0.0118], ["C", 0.0008, 0.3336, 0.0127], ["Si", 0.167, 0.6677, 0.0516], ["Si", 0.3323, 0.9993, 0.0517], ["Si", 0.1663, 0.1663, 0.0518], ["Si", 0.3333, 0.4995, 0.052], ["Si", 0.4995, 0.833, 0.0511], ["Si", 0.4993, 0.3328, 0.0521], ["Si", 0.6667, 0.668, 0.0511], ["Si", 0.8326, 0.9992, 0.0513], ["Si", 0.6677, 0.167, 0.052], ["Si", 0.8331, 0.5008, 0.0522], ["Si", 0.0004, 0.8333, 0.0512], ["Si", 0.0002, 0.3329, 0.0518], ["C", 0.1667, 0.5, 0.0648], ["C", 0.3333, 0.8333, 0.0648], ["C", 0.1667, 1.0, 0.0648], ["C", 0.3333, 0.3333, 0.0648], ["C", 0.5, 0.6667, 0.0648], ["C", 0.5, 0.1667, 0.0648], ["C", 0.6667, 0.5, 0.0648], ["C", 0.8333, 0.8333, 0.0648], ["C", 0.6667, 1.0, 0.0648], ["C", 0.8333, 0.3333, 0.0648], ["C", 0.0, 0.6667, 0.0648], ["C", 0.0, 0.1667, 0.0648], ["Si", 0.1667, 0.5, 0.1039], ["Si", 0.3333, 0.8333, 0.1039], ["Si", 0.1667, 1.0, 0.1039], ["Si", 0.3333, 0.3333, 0.1039], ["Si", 0.5, 0.6667, 0.1039], ["Si", 0.5, 0.1667, 0.1039], ["Si", 0.6667, 0.5, 0.1039], ["Si", 0.8333, 0.8333, 0.1039], ["Si", 0.6667, 1.0, 0.1039], ["Si", 0.8333, 0.3333, 0.1039], ["Si", 0.0, 0.6667, 0.1039], ["Si", 0.0, 0.1667, 0.1039], ["C", 0.1667, 0.6667, 0.1169], ["C", 0.3333, 0.0, 0.1169], ["C", 0.1667, 0.1667, 0.1169], ["C", 0.3333, 0.5, 0.1169], ["C", 0.5, 0.8333, 0.1169], ["C", 0.5, 0.3333, 0.1169], ["C", 0.6667, 0.6667, 0.1169], ["C", 0.8333, 0.0, 0.1169], ["C", 0.6667, 0.1667, 0.1169], ["C", 0.8333, 0.5, 0.1169], ["C", 0.0, 0.8333, 0.1169], ["C", 0.0, 0.3333, 0.1169], ["Si", 0.1667, 0.6667, 0.1558], ["Si", 0.3333, 0.0, 0.1558], ["Si", 0.1667, 0.1667, 0.1558], ["Si", 0.3333, 0.5, 0.1558], ["Si", 0.5, 0.8333, 0.1558], ["Si", 0.5, 0.3333, 0.1558], ["Si", 0.6667, 0.6667, 0.1558], ["Si", 0.8333, 0.0, 0.1558], ["Si", 0.6667, 0.1667, 0.1558], ["Si", 0.8333, 0.5, 0.1558], ["Si", 0.0, 0.8333, 0.1558], ["Si", 0.0, 0.3333, 0.1558], ["C", 1.0, 0.5, 0.1687], ["C", 0.1667, 0.8333, 0.1687], ["C", 0.0, 0.0, 0.1687], ["C", 0.1667, 0.3333, 0.1687], ["C", 0.3333, 0.6667, 0.1687], ["C", 0.3333, 0.1667, 0.1687], ["C", 0.5, 0.5, 0.1687], ["C", 0.6667, 0.8333, 0.1687], ["C", 0.5, 1.0, 0.1687], ["C", 0.6667, 0.3333, 0.1687], ["C", 0.8333, 0.6667, 0.1687], ["C", 0.8333, 0.1667, 0.1687], ["Si", 1.0, 0.5, 0.2078], ["Si", 0.1667, 0.8333, 0.2078], ["Si", 0.0, 0.0, 0.2078], ["Si", 0.1667, 0.3333, 0.2078], ["Si", 0.3333, 0.6667, 0.2078], ["Si", 0.3333, 0.1667, 0.2078], ["Si", 0.5, 0.5, 0.2078], ["Si", 0.6667, 0.8333, 0.2078], ["Si", 0.5, 1.0, 0.2078], ["Si", 0.6667, 0.3333, 0.2078], ["Si", 0.8333, 0.6667, 0.2078], ["Si", 0.8333, 0.1667, 0.2078], ["C", 0.1667, 0.6667, 0.2208], ["C", 0.3333, 0.0, 0.2208], ["C", 0.1667, 0.1667, 0.2208], ["C", 0.3333, 0.5, 0.2208], ["C", 0.5, 0.8333, 0.2208], ["C", 0.5, 0.3333, 0.2208], ["C", 0.6667, 0.6667, 0.2208], ["C", 0.8333, 0.0, 0.2208], ["C", 0.6667, 0.1667, 0.2208], ["C", 0.8333, 0.5, 0.2208], ["C", 0.0, 0.8333, 0.2208], ["C", 0.0, 0.3333, 0.2208], ["H", 0.1667, 0.6667, 0.2429], ["H", 0.3333, 0.0, 0.2429], ["H", 0.1667, 0.1667, 0.2429], ["H", 0.3333, 0.5, 0.2429], ["H", 0.5, 0.8333, 0.2429], ["H", 0.5, 0.3333, 0.2429], ["H", 0.6667, 0.6667, 0.2429], ["H", 0.8333, 0.0, 0.2429], ["H", 0.6667, 0.1667, 0.2429], ["H", 0.8333, 0.5, 0.2429], ["H", 0.0, 0.8333, 0.2429], ["H", 0.0, 0.3333, 0.2429], ["O", 0.1555, 0.3051, 0.5957], ["O", 0.1997, 0.1691, 0.642], ["N", 0.7645, 0.6518, 0.7151], ["O", 0.9318, 0.1635, 0.6629], ["N", 0.5347, 0.7669, 0.882], ["Al", 0.1144, 0.8471, 0.6724], ["O", 0.2691, 0.4352, 0.6381], ["O", 0.2543, 0.9649, 0.6485], ["O", 0.4672, 0.4264, 0.6709], ["O", 0.1106, 0.2946, 0.9074], ["O", 0.6758, 0.3454, 0.9671], ["Al", 0.1244, 0.3383, 0.8719], ["N", 0.3437, 0.1728, 0.6005], ["Ca", 0.9308, 0.1096, 0.8281], ["Al", 0.2213, 0.1349, 0.8405], ["O", 0.4882, 0.4863, 0.9042], ["Ca", 0.3784, 0.0515, 0.8866], ["Al", 0.1648, 0.1002, 0.7785], ["Al", 0.0463, 0.1027, 0.903], ["O", 0.174, 0.0477, 0.9149], ["Al", 0.2988, 0.3185, 0.616], ["Ca", 0.6516, 0.9476, 0.7582], ["O", 0.8555, 0.4853, 0.9188], ["O", 0.2268, 0.6929, 0.9101], ["O", 0.494, 0.4876, 0.9667], ["O", 0.3148, 0.6394, 0.9666], ["Ca", 0.2976, 0.8939, 0.7468], ["O", 0.0007, 0.5193, 0.6001], ["Al", 0.1199, 0.7844, 0.8498], ["Ca", 0.4445, 0.3218, 0.7663], ["O", 0.7293, 0.4081, 0.8374], ["O", 0.4581, 0.8373, 0.7265], ["Ca", 0.0315, 0.3523, 0.6255], ["Al", 0.8415, 0.9964, 0.9505], ["O", 0.6389, 0.7346, 0.767], ["Ca", 0.3457, 0.8279, 0.6337], ["Ca", 0.6775, 0.1791, 0.9411], ["N", 0.9977, 0.3466, 0.8464], ["O", 0.8895, 0.3589, 0.6912], ["Al", 0.649, 0.5993, 0.7461], ["O", 0.6731, 0.4976, 0.7729], ["O", 0.6612, 0.3363, 0.5982], ["N", 0.17, 0.3101, 0.694], ["Al", 0.1678, 0.009, 0.9525], ["Ca", 0.738, 0.6749, 0.8052], ["O", 0.842, 0.1578, 0.9648], ["O", 0.1561, 0.8327, 0.6001], ["O", 0.9858, 0.9975, 0.7651], ["Ca", 0.5308, 0.7772, 0.8302], ["Ca", 0.667, 0.4886, 0.6336], ["Al", 0.1586, 0.521, 0.8348], ["Al", 0.0848, 0.1473, 0.6697], ["Al", 0.6544, 0.9313, 0.9009], ["Al", 0.8301, 0.4936, 0.9542], ["O", 0.0717, 0.6266, 0.8299], ["Al", 0.2635, 0.4058, 0.7272], ["N", 0.1772, 0.8475, 0.9614], ["O", 0.1018, 0.15, 0.866], ["O", 0.155, 0.945, 0.8337], ["Al", 0.9806, 0.1592, 0.7544], ["Ca", 0.3899, 0.6531, 0.7656], ["N", 0.3176, 0.0759, 0.7715], ["Al", 0.9638, 0.25, 0.6989], ["N", 0.2797, 0.533, 0.864], ["N", 0.6742, 0.8382, 0.6028], ["O", 0.478, 0.4727, 0.6011], ["Al", 0.334, 0.7137, 0.8817], ["O", 0.5615, 0.2393, 0.6477], ["N", 0.5078, 0.0129, 0.6014], ["O", 0.3231, 0.1619, 0.9663], ["N", 0.3664, 0.6618, 0.6748], ["Al", 0.5141, 0.1787, 0.6131], ["Al", 0.5955, 0.5657, 0.694], ["Al", 0.2929, 0.7027, 0.7055], ["N", 0.6638, 0.8484, 0.9605], ["O", 0.3302, 0.6747, 0.6], ["Al", 0.9986, 0.6715, 0.6155], ["O", 0.7684, 0.8762, 0.8299], ["Ca", 0.931, 0.8959, 0.7223], ["O", 0.0247, 0.9902, 0.601], ["Ca", 0.3729, 0.1856, 0.6744], ["N", 0.8646, 0.0997, 0.7239], ["Ca", 0.38, 0.0061, 0.8132], ["O", 0.8295, 0.6512, 0.9642], ["N", 0.8444, 0.9842, 0.9085], ["O", 0.1721, 0.3346, 0.9664], ["O", 0.0495, 0.9745, 0.681], ["O", 0.822, 0.1603, 0.6015], ["N", 0.9748, 0.6932, 0.6514], ["Ca", 0.8458, 0.8438, 0.6343], ["Ca", 0.7941, 0.7842, 0.8694], ["Ca", 0.5988, 0.8415, 0.6876], ["N", 0.0019, 0.0013, 0.9634], ["Ca", 0.3899, 0.8353, 0.9446], ["O", 0.6622, 0.692, 0.6635], ["Al", 0.1462, 0.3322, 0.7918], ["O", 0.9439, 0.2386, 0.7848], ["N", 0.4672, 0.491, 0.7275], ["Al", 0.5585, 0.3859, 0.844], ["Ca", 0.881, 0.4026, 0.8086], ["O", 0.2257, 0.5148, 0.8012], ["N", 0.1745, 0.791, 0.7037], ["Ca", 0.3344, 0.3331, 0.938], ["O", 0.8398, 0.6622, 0.6001], ["Al", 0.3127, 0.468, 0.6725], ["Al", 0.6622, 0.9939, 0.614], ["Ca", 0.6366, 0.6479, 0.9392], ["Ca", 0.9319, 0.5788, 0.6989], ["N", 0.1861, 0.2837, 0.7571], ["Al", 0.1886, 0.0188, 0.6184], ["O", 0.9804, 0.73, 0.8744], ["O", 0.5105, 0.0305, 0.9675], ["Ca", 0.8873, 0.4769, 0.8731], ["O", 0.3063, 0.8358, 0.8595], ["N", 0.5741, 0.5653, 0.8436], ["O", 0.6124, 0.9637, 0.6495], ["O", 0.2258, 0.5545, 0.7301], ["N", 0.4136, 0.2007, 0.8483], ["O", 0.562, 0.0264, 0.9056], ["Al", 0.4685, 0.5641, 0.8745], ["Ca", 0.7221, 0.1873, 0.6655], ["Ca", 0.0446, 0.7349, 0.9224], ["Ca", 0.1344, 0.4761, 0.9398], ["Ca", 0.4833, 0.6525, 0.6288], ["O", 0.9841, 0.4986, 0.9676], ["O", 0.4673, 0.8714, 0.7904], ["N", 0.1689, 0.1979, 0.8104]]}, "definitions": "The barrier for holes is the channel's valence edge less the insulator's, and that for electrons is the insulator's conduction edge less the channel's. By our own rule, the glass's valence edge passes over one filled level for every 20 anions, which in oxides usually puts it 0.2 to 0.7 eV under the highest, and with nitrogen can put it further. Its conduction edge passes over up to as many empty levels that are spread over fewer than ten atoms.", "run_times": ["r²SCAN and HSE06 on the channel's crystal (8 atoms): 8 s on 16 vCPUs (Intel Xeon).", "melt, quench and vibrations of the glass with PET-MAD, 6 runs (121 atoms): 930 to 2,177 s each on 4 vCPUs (AMD EPYC, Intel Xeon).", "r²SCAN relaxation of the glass in the DFT code, 6 runs (121 atoms): 100 to 358 s each on 16 vCPUs (AMD EPYC, Intel Xeon).", "levels of the glass in the DFT code, once with HSE06 and twice with dielectric-dependent PBE0, 6 runs (121 atoms): 218 to 533 s each on 16 vCPUs (AMD EPYC, Intel Xeon).", "melt and quench of the insulator on the channel with PET-MAD, 10 runs (295 atoms): 823 to 1,951 s each on 16 vCPUs (AMD EPYC, Intel Xeon).", "r²SCAN relaxation of the stack in the DFT code, 10 runs (391 atoms): 175 to 945 s each on 16 vCPUs (AMD EPYC, Intel Xeon)."]}